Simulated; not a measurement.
{"formula": "Ag5ZnGa8", "space_group": "I-4", "property": "electric field gradients and quadrupole couplings", "method": {"name": "r²SCAN", "program": "dft", "known_error": "In our tests on 74 crystals, 83 quadrupole couplings of various elements lay typically 10% from the measured ones, and within 25% four times in five, though small ones can be far off."}, "notes": ["The gradients are for atoms at rest. Vzz is the tensor's principal value of largest size. A coupling is the size of eQVzz/h, for the isotope's tabulated quadrupole moment Q (Stone, IAEA, INDC(NDS)-0833, 2021). A site's number counts its element's sites in the structure's order."], "caution": "Some of these results are doubtful; see the notes after them.", "structure": {"cell": {"a": 8.68, "c": 6.75}, "sites": [["Ag", "2a", 0, 0, 0], ["Ag", "8g", 0.0883, 0.1546, 0.6483], ["Zn", "2c", 0, 0.5, 0.25], ["Ga", "8g", 0.1088, 0.3805, 0.9184], ["Ga", "8g", 0.1248, 0.2183, 0.2495]], "relaxed_in": "r²SCAN", "starting_structure": "a calculated one from the Alexandria database"}, "values": {"sites": {"Ag1": {"Vzz_1e21_V_per_m2": -8.1, "asymmetry": 0.0}, "Ag2": {"Vzz_1e21_V_per_m2": -1.52, "asymmetry": 0.93}, "Zn": {"Vzz_1e21_V_per_m2": -0.93, "asymmetry": 0.0, "isotope": "67Zn", "quadrupole_coupling_size_MHz": 2.73, "highest_NQR_line_MHz": 0.82}, "Ga1": {"Vzz_1e21_V_per_m2": -3.74, "asymmetry": 0.7, "Vzz_axis": "at 16° to its shortest bond (to Zn)", "isotope": "69Ga", "quadrupole_coupling_size_MHz": 15.4, "highest_NQR_line_MHz": 8.32}, "Ga2": {"Vzz_1e21_V_per_m2": -5.01, "asymmetry": 0.99, "isotope": "69Ga", "quadrupole_coupling_size_MHz": 20.7, "highest_NQR_line_MHz": 11.9}}}, "ground_state": {"method": "r²SCAN", "program": "dft", "energy_above_hull_meV_per_atom": 108, "magnetic_order": "none"}, "notes_on_the_results": {"notes": ["By Löwdin's projections, Ga1's p orbital along the axis of Vzz holds 0.80 electrons, and the two across it 0.69 each on average; Ga2's p orbital along the axis of Vzz holds 0.86 electrons, and the two across it 0.70 each on average. These counts move charge from anions to cations, so they compare only between sites with like neighbours, and to about 0.03 electron. In our tests an imbalance of under 0.2 electron followed the gradient poorly.", "At Ag1, Ag2 and Zn, a coarser mesh of k-points may change the gradient by up to a quarter, or by 0.04 × 10²¹ V/m² where it is small.", "Where the asymmetry is near 1, Vzz's sign and axis say little.", "The remaining notes are on the crystal's structure and ground state.", "The crystal's relaxation moved far from the starting structure."]}, "run_times": {"this_property": ["r²SCAN single point with electric field gradients, 2 runs (14 atoms): 25 s (320 k-points) and 32 s (720 k-points) on 16 vCPUs (Intel Xeon).", "r²SCAN single point (14 atoms, 320 k-points): 26 s on 16 vCPUs (Intel Xeon).", "Together these used 22 vCPU-minutes."]}}